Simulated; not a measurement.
{"property": "core-level binding energies and their shifts (XPS)", "surface": "bare Mo(110)", "species": "BH3 (borane), adsorbed whole. Its B is bonded to 3 Mo of the surface; 3 of its H are each bonded to 1 Mo of the surface.", "structure_from": "r²SCAN+rVV10 in our DFT code relaxed it, after a search with a learned potential. It's the lowest structure found in which the adsorbate stays whole, and its reactions, which may lead lower, weren't searched for. In that functional it lies at -3.18 eV from the clean slab and the free adsorbate.", "series": ["Core levels after adsorption of compounds of B on bare Mo(110), changing the ligands", "Core levels after adsorption of the compounds MH3 on bare Mo(110), changing the central atom M", "Core levels after adsorption of BH3 on the close-packed faces of bare metals, changing the metal", "Core levels after adsorption of BH3 on the metals, nitrides and oxides that meet in selective deposition, changing the surface"], "slab": "The slab was cut from the bulk crystal, with 4 atomic layers. The lowest 2 are held at the bulk's places. Here its cell has 64 Mo, B and 3 H in all, on 1.12 nm², which makes 0.89 of the added species per nm².", "definition": "A binding energy is the energy that takes one electron out of that atom's core shell, with the other electrons relaxed and the nuclei held, as in the main line of an X-ray photoelectron spectrum (XPS). It counts from the Fermi level. For a shift from a gas, the clean face's work function is added. A shift is this line less the other, so that a positive one is a higher binding energy. Its initial-state part is the change in the depth of the shell's Kohn–Sham level without a hole, and its final-state part is the rest, which is negative where the hole is better screened. Satellites, multiplets and vibrations are left out.", "method": "Plane-wave PAW DFT in VASP 6.6.1, in r²SCAN, RPBE and PBEsol, all on that one structure, with a cutoff of 450 eV, real-space projectors, Gaussian smearing of 0.15 eV, a Γ-centred 3×3 mesh, and the Coulomb kernel cut off across the vacuum. The PAW files are Mo_sv, B and H. Each energy is the difference of two self-consistent total energies, with and without the hole (ΔSCF). The hole is spherical and has no spin, and the rest of the core is frozen. The runs have no spin. The electron goes to the Fermi level. Our own classical correction, for a charge and its mirror image with the calculated dipole, takes out the repulsion of the hole's periodic images. Charges are Bader's, from critic2, and count the hole's own. They're only a rough guide to a shift, since a hole makes its atom's basin swell, and the border between two atoms of one element moves easily. So a species' gain of Bader electrons overstates what the hole draws from the slab, most of all where its atom is bonded to the surface. A bond here is a distance within about 0.4 Å of the sum of two covalent radii.", "scale": "The calculation gives only differences, so each functional is made to match one measured line of each element, which no shift depends on: B 1s at 199.98 eV in BCl3 gas (as given by Beach, 1985); Mo 3d5/2 at 227.9 eV from the Fermi level in molybdenum (as given by the X-Ray Data Booklet).", "known_errors": "Our lab check was on faces of metals, clean and with atoms or small molecules. r²SCAN missed 19 measured shifts of the substrate's own top atoms by 0.07 eV on average, or 20% of their mean size (RPBE by 0.06 eV and PBEsol by 0.06 eV), and by 0.1 at most, and had the right sign in 15 of the 15 of 0.2 eV or more. It missed 34 binding energies by 0.20 eV on average, or 0.05% (RPBE by 0.26 eV and PBEsol by 0.27 eV), and by 0.7 at most. In a change of those from one species or surface to another it missed by 0.29 eV, or 23% of the changes' mean size. That met our own marks. It had no case like this one, with such a species on this sort of substrate, so these values' errors may be larger. On the molecules by which we chose the PAW files, r²SCAN's shifts differed on average from those of all-electron PySCF, whose whole core relaxes, by 0.10 eV for B (3%; 5 molecules; 0.12 eV in the final-state part alone) and 0.17 eV for Mo (3%; 4 molecules; 0.04 eV in the final-state part alone). In tests on Al, Cu or Ru, a line moved by 0.02 eV on average and 0.07 at most with the holes twice as far apart, at the same coverage (6 holes, in PBEsol); by 0.01 eV on average and 0.02 at most with a finer k-mesh (6 holes, in PBEsol); by 0.04 eV on average and 0.14 at most with a cutoff of 600 eV and exact projectors (6 holes, in r²SCAN). At the top of a tall species the holes' distance moved one by 0.11 eV. No thicker slab of a metal was tested. No shift of a surface species from a free molecule was checked against measurements, and such a one also has the error of the face's vacuum level. The lines are for this coverage, and include the field of the species in the other cells. In three PBEsol tests outside metals, a quarter of the coverage moved a line by 0.14 to 0.37 eV, or 14 to 27% of the species' change to the vacuum level. A line also depends on its structure: bonds 0.02 Å shorter moved one molecule's Hf 4f by 0.22 eV.", "substrate": {"about": "Its own lines are of a hole in a supercell of 64 atoms of the bulk crystal, at the slab's calculated lattice. The scales' crystals have lattices of their own, so even a pure metal's line can differ a little from the one that sets its scale.", "binding_energy_eV": {"Mo 3d5/2": {"r²SCAN": 227.9, "RPBE": 227.9, "PBEsol": 227.9}}, "clean_face's_work_function_eV": {"r²SCAN": 4.63, "RPBE": 4.45, "PBEsol": 4.74}, "work_function_with_the_species_in_r²SCAN_eV": 4.56}, "lines": [{"line": "B 1s", "atom": "B1", "which_is": "B in BH3, bonded to 3 H, and to 3 Mo of the surface", "atoms_like_it_with_itself": 1, "bond_lengths_ang": {"H": [1.26, 1.26, 1.28], "surface Mo": [2.29, 2.29, 2.29]}, "height_over_the_clean_face's_outermost_heavy_atom_ang": 1.6, "binding_energy_eV": {"r²SCAN": 188.33, "RPBE": 188.73, "PBEsol": 188.63}, "shifts": [{"from": "free BH3's B bonded to 3 H", "eV": {"r²SCAN": -4.87, "RPBE": -5.05, "PBEsol": -4.82}, "initial-state_part_in_r²SCAN_eV": 0.25, "final-state_part_in_r²SCAN_eV": -5.12}], "in_r²SCAN": {"bader_charge_without_and_with_the_hole_e": [0.94, -0.59], "species'_gain_of_bader_electrons_with_the_hole": 0.9, "correction_for_the_hole's_images_already_included_eV": 0.0}}, {"line": "Mo 3d5/2", "atom": "Mo2", "which_is": "surface Mo bonded to H and 10 Mo, and to B of the species", "atoms_like_it_with_itself": 3, "bond_lengths_ang": {"H": [2.04], "Mo": "2.68 to 3.14", "species B": [2.29]}, "height_over_the_clean_face's_outermost_heavy_atom_ang": 0.0, "binding_energy_eV": {"r²SCAN": 227.75, "RPBE": 227.74, "PBEsol": 227.73}, "shifts": [{"from": "the substrate's own line", "eV": {"r²SCAN": -0.15, "RPBE": -0.16, "PBEsol": -0.16}, "initial-state_part_in_r²SCAN_eV": -0.04, "final-state_part_in_r²SCAN_eV": -0.11}], "in_r²SCAN": {"bader_charge_without_and_with_the_hole_e": [0.18, -0.28], "range_of_the_like_atoms'_initial-state_shifts_from_this_one_eV": [-0.09, 0.0], "correction_for_the_hole's_images_already_included_eV": 0.0}}], "agreement_of_the_functionals": {"shifts_whose_sign_they_agree_on": 2, "shifts_whose_sign_they_disagree_on": 0, "their_mean_span": "0.12 eV, or 5% of the shifts' mean size"}, "clean_face's_top_atoms'_binding_energies_in_r²SCAN_eV": ["Mo bonded to 10 Mo, 0.0 Å deep: 227.71", "Mo bonded to 14 Mo, 2.1 Å deep: 228.03"], "structure": {"about": "In Å, with z along the outward normal. The atoms with lines are numbered, and the rest of the species and the slab's nearest atoms follow.", "cell_ang": [[10.891, 0.0, 0.0], [-3.63, 10.268, 0.0], [0.0, 0.0, 19.0]], "atoms": ["B1 0.00 0.00 0.00", "Mo2 1.43 0.92 -1.55", "H 1.07 0.53 0.42", "H -1.01 0.71 0.36", "H -0.15 -1.18 0.42", "Mo -1.39 0.98 -1.54", "Mo -0.39 -1.65 -1.55", "Mo 0.49 -0.35 -3.72", "Mo 2.33 2.22 -3.74", "Mo 4.14 0.93 -1.59", "Mo 0.50 3.51 -1.60", "Mo 2.37 -1.68 -1.60", "Mo 3.22 -0.35 -3.72", "Mo -0.39 2.21 -3.72", "Mo 3.22 3.49 -1.59"]}, "run_times": ["the ground state of a slab in VASP, in PBEsol and then RPBE and then r²SCAN (68 atoms): 1,449 s on 16 vCPUs (AMD EPYC).", "a core hole of a slab in VASP, in PBEsol and then RPBE and then r²SCAN, 2 runs (68 atoms): 2,897 to 3,072 s each on 16 vCPUs (AMD EPYC)."]}